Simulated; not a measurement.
{"formula": "Y4AgIn3", "space_group": "P4/mmm", "property": "optical response and colour of a metal", "method": {"name": "r²SCAN", "program": "dft", "known_error": "In our tests on 21 metals, its reflectance near 633 nm missed the measured one by 4 percentage points in the median, but by 19 to 28 in copper, TiN and AuAl₂, and in an earlier test by 38 in VN."}, "notes": ["The spectrum is that of independent particles, without local fields or spin–orbit coupling. The free electrons' damping isn't calculated, but taken as 0.1 eV. The transitions between bands are smeared by 0.1 eV, and their lifetimes, which would smooth peaks and dips, are left out.", "A reflectance is a flat surface's at normal incidence, and the colour is that of its mirror reflection in daylight. They and ε are means over polarisations. The film is free-standing and has that mean ε, and the sunlight is AM1.5G. The sphere is far smaller than the wavelength, and a value for a range is a mean over photon energy.", "The lowest plasmon is taken as the first energy at which ε₁ rises through zero with an ε₂ under 2, or under 5 if that zero is sharp. The strongest peak of energy loss can lie far higher. Over 8 eV ε₁ often grazes zero, so the plasmon can be many eV wide, and another zero could have counted. Its energy hasn't been tested against measurement."], "structure": {"cell": {"a": 3.604, "c": 15.924}, "sites": [["Y", "2g", 0, 0, 0.1139], ["Y", "2g", 0, 0, 0.3704], ["Ag", "1c", 0.5, 0.5, 0], ["In", "1d", 0.5, 0.5, 0.5], ["In", "2h", 0.5, 0.5, 0.2407]], "relaxed_in": "r²SCAN", "starting_structure": "a calculated one from the Alexandria database"}, "values": {"unscreened_plasma_energy_of_free_electrons_eV": 3.17, "least_unscreened_plasma_energy_over_polarisations_eV": 2.74, "polarisation_of_plasmon_and_onset": "across c", "lowest_plasmon_eV": 12.15, "interband_onset_eV": null, "reflectance_percent": {"450 nm": 56, "550 nm": 57, "633 nm": 56, "650 nm": 56}, "permittivity_at_633_nm": {"ε1": -1.2, "ε2": 22}, "interband_ε2": {"0.5 eV": 32, "0.75 eV": 29, "1 eV": 35, "1.25 eV": 31, "1.5 eV": 26, "2 eV": 21, "3 eV": 11, "5 eV": 5.8}, "plasmonic_quality_−ε1/ε2_at_633_nm": 0.06, "colour_CIELAB": {"L*": 80, "a*": -2, "b*": 0, "C*": 2}, "sunlight_absorbed_by_an_opaque_piece_percent": 43, "daylight_through_a_10_nm_film_percent": 22, "width_of_hyperbolic_range_eV": 0.0, "absorption_of_a_small_sphere_in_water_um2_per_um3": {"400 to 700 nm": 17, "700 to 1350 nm": 4.7}, "mean_interband_ε2_from_800_to_2500_nm": 31}, "ground_state": {"method": "r²SCAN", "program": "dft", "energy_above_hull_meV_per_atom": 20, "magnetic_order": "none"}, "notes_on_the_results": {"notes": ["The free electrons' plasma energy is 3.17 eV (3.4 across c and 2.7 along c). The plasmon is given for light polarised across c, where the crystal conducts best. That polarisation's ε₁ first rises through zero at 0.63 eV, but with an ε₂ of 27 that is too damped to count as a plasmon. The lowest zero that is sharp, or has little loss, is the plasmon at 12.15 eV.", "Up to 8 eV, the mean ε₂ of the transitions between bands has a local peak of 35 at 1.0 eV. For light polarised across c, the ε₂ of the transitions between bands is already over 1 at 0.3 eV, the lowest energy that is looked at, so no onset is given. A clear window, in which it stays under 1 just above the plasmon, is looked for only where the plasmon lies under 5 eV.", "The absorption of a small sphere of it in water has no strong, clear peak between 0.5 and 5 eV, but rises to 75 μm² per μm³ by 5 eV. The sphere's plasmon needs ε₁ near −3.5 and a small ε₂.", "From 4.87 eV to 5.42 eV, ε₁ is negative for one polarisation and positive for another, and that is the widest of several such stretches. But to count as hyperbolic it has to be larger in size than ε₂ in both, and no such range is 0.05 eV wide. Within that stretch it comes nearest at 5.12 eV, where ε is −1.3 + 6.1i across c and 0.94 + 5.9i along c."]}, "run_times": {"this_property": ["r²SCAN single point with independent-particle optics (8 atoms, 288 k-points, 131 bands, k·p interpolation between the k-points): 1.7 min on 4 vCPUs (AMD EPYC)."]}}